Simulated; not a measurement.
{"formula": "TiV2Mo6", "space_group": "C2/m", "property": "orbital make-up of the electronic states", "method": {"name": "r²SCAN, with Löwdin's projections of the states", "program": "our DFT code", "known_error": "In our tests on 61 crystals, our DFT code and VASP agreed within 0.05 eV on a centre and 1 point on a share nine times in ten, but another choice of orbitals often changes a share by 10 to 60% of itself, and typically moves a centre by 0.1 eV, or by 0.3 for an early metal's d and 0.7 for a metal's p."}, "notes": ["Our DFT code projects the states on free atoms' orbitals, made orthogonal by Löwdin's method, and our own script averages over energy, so counts and shares are approximate.", "A shell's centre is the mean energy of the middle 80% of its filled states, over all its element's atoms, and its marks are the means around their 10% and 90% points. Its count includes its share of the bonds, so a formally empty shell has one too.", "Energies are from the Fermi level, and states are counted down to −17 eV. A shell may have gaps between its marks, so its centre is a mean and needn't be a level. Weight in a distant band can pull a mark far out, and the centre too.", "Densities of states are of both spins, and are converged to about 5%, except beside narrow peaks and in dips. Those at the Fermi level are averaged over about 0.1 eV, so beside a steep edge they take in its tail.", "The rest of the states lies in shells that aren't named, such as most elements' outer s, or in no orbital, as between the atoms. Most metals' empty p shells aren't projected on, so their neighbours' counts and shares take in part of that weight."], "structure": {"cell": {"a": 12.826, "b": 4.361, "c": 5.191, "beta": 110.81}, "sites": [["Ti", "2a", 0, 0, 0], ["V", "4i", 0.1108, 0, 0.5656], ["Mo", "4i", 0.2235, 0, 0.1172], ["Mo", "4i", 0.3337, 0, 0.6691], ["Mo", "4i", 0.4442, 0, 0.2281]], "relaxed_in": "r²SCAN", "starting_structure": "a calculated one from the Alexandria database"}, "values": {"filled_shells": {"Ti 3d": {"electrons_per_atom": 2.8, "centre_eV": -1.64, "lower_mark_eV": -3.6, "upper_mark_eV": -0.3}, "V 3d": {"electrons_per_atom": 3.8, "centre_eV": -1.57, "lower_mark_eV": -3.5, "upper_mark_eV": -0.3}, "Mo 4d": {"electrons_per_atom": 5.3, "centre_eV": -2.43, "lower_mark_eV": -4.1, "upper_mark_eV": -0.8}}, "states_at_the_fermi_level_per_eV_per_atom": 0.63, "mean_states_per_eV_per_atom_in_ranges_from_the_fermi_level": {"−1.5 to 0 eV": 1.16, "−0.3 to 0 eV": 0.77, "0 to 0.3 eV": 0.54, "0 to 1.5 eV": 0.68}, "shares_at_the_fermi_level_percent": {"Mo 4d": 38, "V 3d": 33, "Ti 3d": 12, "the rest": 18}, "states_at_the_fermi_level_per_eV_per_atom_of_its_element": {"Ti 3d": 0.67, "V 3d": 0.93, "Mo 4d": 0.35}}, "ground_state": {"method": "r²SCAN", "program": "our DFT code", "energy_above_hull_meV_per_atom": 26, "magnetic_order": "none"}, "notes_on_the_results": {"notes": ["Within 1.5 eV of the Fermi level the density of states, per eV and atom and averaged over about 0.1 eV, is highest (1.39) at −0.85 eV. Within 1.5 eV of the Fermi level it is lowest (0.50) at +0.25 eV."]}, "run_times": {"this_property": ["Our DFT code, r²SCAN single point with density of states (9 atoms, 648 k-points, 3,584-point k-mesh for the density of states): 65 s on 16 vCPUs (AMD EPYC)."]}}